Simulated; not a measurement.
{"material": "amorphous SiO₂/largely crystalline HfO₂ with an oxide layer of 75% Dy and 25% Na", "family": "dipole layers between amorphous silica and largely crystalline hafnia", "design": {"dopant": "Na", "codopant": "Dy", "share": 75}, "added_cations_1e14_per_cm2": {"Dy": 5.44, "Na": 1.81}, "method": "Learned potentials made this structure. NEP89 quenched the two films, and PET-MAD relaxed them, and then, with every mass set to 25 u, melted the middle of the stack at 5000 K, held it at 3200 K for 4.5 ps, cooled it to 1400 K in 9 ps and then to 100 K, and relaxed it. r²SCAN in our DFT code at 500 eV (PAW, Γ point, dipole correction) then relaxed it for up to 12 steps, towards 0.12 eV/Å. Atoms tagged 0 stayed where the potentials put them, and those tagged 2 moved as one body. The undoped stacks' and crystalline oxides' values were calculated beforehand in our DFT code, with the same PAW files. A threshold shift is the vacuum step of a blank, which is the same stack with a layer of HfO₂, less this stack's. The learned potential is poor for open 4f shells, so it melted Y in place of Dy, and only the DFT relaxation tells the two apart. There Dy is trivalent, with its 4f electrons held in the core, so their levels are left out of the gap.", "check_against_measurements": "This method missed its check: for six elements, differences between mean shifts were 0.32 V off, where 0.25 was allowed and predicting no change gives 0.44. That supports a large change's direction, and not its size. The other quantities are unchecked. Measured with Dy alone, in other stacks: about −0.25 V from a 1 nm cap, of which an unknown share reached the interface (Van Elshocht et al., Journal of Vacuum Science and Technology B 27, 209, 2009). No measured shift was compared for Na.", "limits": "There is no silicon channel, gate metal or fixed charge, and the layer was put at the interface by hand. The potentials have no explicit long-range electrostatics. PET-MAD's energies favour large dipoles more than r²SCAN's do, so it probably exaggerates differences between layers. The slab's free faces can set its gap. The melt's height is fixed by an assumed volume for each oxide, which the added thickness mostly repeats.", "note": "This is one small glass. Its step scatters from glass to glass by 0.6 to 1.2 V, depending on the layer, so only the mean of many is a prediction. A state's shares are as our DFT code divides it among the atoms, and another division would give other shares.", "caution": "Some of these results are doubtful; see the notes after them.", "zero_of_the_shifts": "The blank only adds HfO₂ to HfO₂, which should shift nothing, yet its vacuum step lies 0.26 ± 0.05 V from that of the stack with no layer, for an unknown cause. So the zero of these shifts is unsure by about that much, and those from the blank were mostly more negative than the measured ones.", "threshold_shift_of_all_cells_V": {"mean": -0.84, "standard_error": 0.089, "cells": 127, "mean_from_the_stack_with_no_layer": -0.579}, "r2SCAN": {"vacuum_step_hafnia_less_silica_eV": -1.447, "slab_gap_eV": 4.331, "highest_filled_state_shares": {"O": 0.94, "Si": 0.0, "Hf": 0.06, "Dy": 0.0, "Na": 0.0}, "lowest_empty_state_shares": {"O": 0.41, "Si": 0.0, "Hf": 0.57, "Dy": 0.02, "Na": 0.0}, "threshold_shift_V": -0.175, "largest_force_left_eV_per_angstrom": 0.531, "dopants": {"Dy": {"effective_coordination_number": 5.31, "oxygen_bond_angstrom": 2.269, "share_of_its_oxygens_on_Si": 0.44, "share_of_its_oxygens_on_Hf": 0.6}, "Na": {"effective_coordination_number": 4.65, "oxygen_bond_angstrom": 2.452, "share_of_its_oxygens_on_Si": 1.0, "share_of_its_oxygens_on_Hf": 0.1}}, "Si_O_Si_bridges": 40, "oxygens_on_one_Si": 16, "O_O_bonds": 0}, "structure_from_the_learned_potentials": {"cell_angstrom": [10.5, 10.5, 29.0], "elements": "O Si O Si O O O Si Si Si Si O O O O O O O Si O O O O O O O O Si Si O O O Si Si Si Si O O O O O Si O Si Si O O Si O O O Si Si Si O O Si O O O O O O O O O O Si Si O O Si O O O O Hf O Hf O Hf O O O O O O O Hf O O O O Hf O Hf Hf Hf Hf Hf O O O O O O O O Hf Hf O O O O O O O O Hf Hf O O Hf O Hf O O Hf O Hf O Hf O O Hf O Hf O Hf Hf O Hf O O Dy O Na Dy O Dy O O O O Na O O O Dy Dy Dy O", "tags": "111000110111011110001100110111010010110011110001111000000001000001000001122112111111121221121221221122221211112111222112122222222112112122121122111111111111111111", "positions_angstrom": [[7.646, 4.325, 17.42], [8.42, 1.089, 15.842], [6.683, 2.558, 10.137], [8.991, 2.382, 6.531], [5.299, 9.043, 7.43], [9.316, 6.219, 5.445], [8.89, 2.698, 15.611], [8.697, 0.556, 11.799], [4.609, 7.704, 8.013], [3.902, 1.098, 12.306], [6.542, 2.734, 11.771], [1.832, 9.673, 9.81], [9.418, 9.768, 7.792], [2.732, 2.735, 19.433], [6.942, 5.648, 9.875], [1.536, 6.975, 10.227], [4.326, 5.104, 9.771], [3.86, 3.095, 8.318], [1.38, 1.75, 6.89], [6.755, 5.609, 5.438], [7.258, 0.724, 14.789], [4.871, 7.604, 9.6], [10.026, 8.776, 5.444], [5.055, 3.831, 6.179], [6.898, 4.153, 12.424], [8.69, 0.861, 10.169], [8.08, 2.36, 7.885], [5.442, 6.172, 10.265], [0.78, 5.514, 10.497], [0.634, 5.326, 12.089], [10.437, 7.407, 7.643], [7.732, 1.781, 12.367], [5.292, 5.45, 6.111], [2.692, 6.386, 6.462], [2.52, 0.613, 9.546], [8.342, 5.941, 9.071], [5.273, 6.527, 11.809], [9.733, 5.5, 9.842], [0.071, 2.704, 6.803], [8.96, 0.892, 5.826], [1.802, 4.401, 9.821], [1.365, 4.247, 16.624], [2.968, 1.018, 13.637], [1.127, 8.504, 10.687], [9.948, 10.167, 6.294], [8.339, 5.241, 7.63], [8.464, 3.611, 5.612], [7.55, 1.526, 9.202], [7.869, 9.727, 12.261], [10.126, 0.617, 12.509], [5.032, 2.286, 12.238], [4.161, 2.634, 6.796], [5.199, 0.071, 7.945], [8.218, 5.172, 6.011], [0.951, 0.298, 6.292], [2.693, 2.35, 6.124], [10.4, 7.28, 6.012], [2.547, 5.174, 7.555], [3.906, 0.121, 8.923], [10.1, 8.648, 10.157], [8.208, 7.57, 8.912], [5.4, 6.366, 7.478], [3.919, 6.022, 5.428], [6.625, 0.3, 8.653], [1.715, 1.569, 8.453], [9.526, 10.401, 15.649], [4.995, 1.237, 6.819], [9.597, 8.398, 8.642], [3.162, 4.442, 8.883], [3.12, 7.67, 7.356], [1.366, 6.71, 5.61], [8.861, 4.188, 16.311], [10.42, 6.183, 19.923], [1.735, 9.748, 23.568], [1.736, 6.251, 23.572], [2.516, 4.931, 17.588], [9.354, 4.456, 19.46], [1.734, 2.748, 23.568], [4.898, 7.927, 15.631], [5.078, 4.501, 18.174], [6.438, 9.878, 13.615], [4.708, 7.916, 17.728], [0.081, 9.646, 19.894], [2.714, 6.398, 19.745], [2.663, 9.796, 18.952], [4.14, 4.501, 21.559], [6.49, 7.948, 14.272], [9.39, 4.506, 21.557], [2.886, 7.999, 23.144], [4.882, 1.036, 17.891], [5.152, 9.724, 19.915], [9.394, 7.998, 21.559], [5.249, 2.839, 16.165], [2.882, 0.999, 23.141], [6.661, 1.001, 21.755], [6.257, 2.712, 18.094], [0.3, 9.749, 22.039], [5.551, 6.25, 22.043], [3.778, 8.018, 19.533], [9.291, 7.975, 19.448], [9.387, 1.005, 21.556], [1.415, 4.501, 21.754], [9.426, 9.753, 23.507], [9.424, 2.753, 23.508], [3.477, 7.501, 14.444], [9.428, 6.25, 23.514], [1.946, 10.258, 16.111], [10.215, 8.216, 17.632], [0.927, 9.884, 17.785], [3.491, 4.585, 19.488], [6.665, 4.502, 21.753], [5.112, 9.9, 15.532], [5.357, 6.495, 19.839], [7.225, 7.899, 17.144], [4.136, 1.0, 21.558], [6.987, 6.25, 23.571], [4.177, 9.751, 23.516], [7.652, 1.121, 17.352], [3.762, 1.059, 19.55], [8.132, 1.001, 23.14], [5.518, 5.946, 16.046], [4.177, 6.248, 23.512], [8.136, 8.0, 23.143], [1.42, 8.0, 21.752], [2.883, 4.498, 23.142], [6.984, 2.752, 23.569], [6.667, 7.999, 21.754], [5.547, 2.752, 22.042], [6.986, 9.749, 23.569], [6.357, 6.25, 18.062], [10.442, 1.024, 17.989], [5.548, 9.749, 22.043], [10.424, 2.832, 19.976], [8.085, 9.715, 19.327], [0.297, 2.751, 22.039], [0.204, 8.029, 14.499], [8.134, 4.501, 23.142], [1.411, 1.0, 21.752], [9.147, 1.072, 19.44], [0.299, 6.251, 22.043], [5.324, 2.557, 19.907], [4.08, 4.397, 16.086], [4.142, 8.006, 21.561], [4.174, 2.75, 23.511], [1.602, 6.53, 13.733], [4.038, 4.682, 14.187], [3.92, 8.347, 11.675], [6.336, 9.77, 18.0], [2.294, 2.954, 16.182], [9.052, 7.73, 15.756], [8.774, 5.474, 15.36], [1.18, 5.188, 15.352], [7.957, 2.761, 19.382], [1.545, 8.632, 12.237], [9.297, 3.863, 12.908], [2.909, 1.248, 10.996], [10.282, 4.194, 17.322], [8.052, 6.253, 19.161], [5.861, 5.599, 13.598], [3.657, 1.117, 15.754], [0.828, 10.081, 13.996], [4.855, 10.247, 12.412]]}, "structure_after_r2SCAN": {"cell_angstrom": [10.5, 10.5, 29.0], "elements": "O Si O Si O O O Si Si Si Si O O O O O O O Si O O O O O O O O Si Si O O O Si Si Si Si O O O O O Si O Si Si O O Si O O O Si Si Si O O Si O O O O O O O O O O Si Si O O Si O O O O Hf O Hf O Hf O O O O O O O Hf O O O O Hf O Hf Hf Hf Hf Hf O O O O O O O O Hf Hf O O O O O O O O Hf Hf O O Hf O Hf O O Hf O Hf O Hf O O Hf O Hf O Hf Hf O Hf O O Dy O Na Dy O Dy O O O O Na O O O Dy Dy Dy O", "tags": "111000110111011110001100110111010010110011110001111000000001000001000001122112111111121221121221221122221211112111222112122222222112112122121122111111111111111111", "positions_angstrom": [[7.236, 4.5, 17.274], [7.849, 1.21, 15.656], [6.673, 2.546, 10.127], [8.991, 2.382, 6.531], [5.299, 9.043, 7.43], [9.316, 6.219, 5.445], [8.4, 2.79, 15.444], [8.686, 0.615, 11.764], [4.609, 7.704, 8.013], [3.842, 1.101, 12.193], [6.58, 2.745, 11.758], [1.84, 9.661, 9.776], [9.418, 9.768, 7.792], [2.065, 3.024, 19.029], [6.947, 5.642, 9.879], [1.528, 6.942, 10.032], [4.312, 5.113, 9.797], [3.86, 3.095, 8.318], [1.38, 1.75, 6.89], [6.755, 5.609, 5.438], [6.704, 1.052, 14.518], [4.875, 7.59, 9.6], [10.026, 8.776, 5.444], [5.055, 3.831, 6.179], [6.746, 4.188, 12.411], [8.692, 0.85, 10.13], [8.08, 2.36, 7.885], [5.455, 6.167, 10.284], [0.774, 5.496, 10.384], [0.598, 5.367, 11.964], [10.437, 7.407, 7.643], [7.949, 1.999, 12.3], [5.292, 5.45, 6.111], [2.692, 6.386, 6.462], [2.51, 0.61, 9.508], [8.342, 5.941, 9.071], [5.32, 6.557, 11.829], [9.732, 5.473, 9.779], [0.071, 2.704, 6.803], [8.96, 0.892, 5.826], [1.793, 4.353, 9.788], [0.833, 4.339, 16.257], [2.866, 1.061, 13.48], [1.129, 8.444, 10.562], [9.948, 10.167, 6.294], [8.339, 5.241, 7.63], [8.464, 3.611, 5.612], [7.547, 1.526, 9.187], [7.663, 9.908, 12.225], [10.12, 0.443, 12.436], [5.105, 2.153, 12.222], [4.161, 2.634, 6.796], [5.199, 0.071, 7.945], [8.218, 5.172, 6.011], [0.951, 0.298, 6.292], [2.693, 2.35, 6.124], [10.4, 7.28, 6.012], [2.547, 5.174, 7.555], [3.906, 0.121, 8.923], [10.085, 8.644, 10.154], [8.208, 7.57, 8.912], [5.4, 6.366, 7.478], [3.919, 6.022, 5.428], [6.625, 0.3, 8.653], [1.715, 1.569, 8.453], [8.754, 10.332, 15.524], [4.995, 1.237, 6.819], [9.597, 8.398, 8.642], [3.162, 4.442, 8.883], [3.12, 7.67, 7.356], [1.366, 6.71, 5.61], [8.352, 4.317, 16.05], [9.687, 6.356, 19.562], [0.956, 9.924, 23.242], [0.957, 6.426, 23.246], [1.963, 5.216, 17.098], [8.638, 4.647, 19.151], [0.954, 2.924, 23.242], [4.415, 8.075, 15.424], [4.483, 4.651, 17.865], [6.191, 9.968, 13.502], [4.24, 8.086, 17.498], [-0.642, 9.842, 19.539], [1.952, 6.642, 19.291], [1.986, 10.015, 18.647], [3.361, 4.676, 21.232], [6.233, 8.062, 14.258], [8.611, 4.682, 21.231], [2.107, 8.175, 22.818], [4.287, 1.243, 17.641], [4.432, 9.893, 19.611], [8.614, 8.174, 21.233], [4.803, 3.042, 15.83], [2.103, 1.174, 22.815], [5.882, 1.177, 21.429], [5.655, 2.873, 17.864], [-0.479, 9.924, 21.712], [4.772, 6.426, 21.717], [3.053, 8.258, 19.205], [8.48, 8.136, 19.054], [8.608, 1.181, 21.23], [0.636, 4.676, 21.428], [8.647, 9.928, 23.18], [8.645, 2.928, 23.182], [2.795, 8.127, 14.433], [8.649, 6.426, 23.188], [1.42, 10.486, 15.908], [9.64, 8.331, 17.363], [0.23, 10.064, 17.494], [2.846, 4.887, 19.158], [5.886, 4.677, 21.426], [4.819, 10.004, 15.513], [4.497, 6.547, 19.566], [6.961, 8.003, 17.312], [3.357, 1.176, 21.232], [6.208, 6.426, 23.245], [3.398, 9.927, 23.19], [7.038, 1.276, 17.131], [3.044, 1.334, 19.235], [7.353, 1.176, 22.814], [5.116, 6.146, 15.902], [3.398, 6.423, 23.186], [7.357, 8.175, 22.816], [0.641, 8.175, 21.426], [2.104, 4.674, 22.816], [6.205, 2.928, 23.243], [5.888, 8.174, 21.428], [4.768, 2.927, 21.716], [6.207, 9.924, 23.243], [5.749, 6.412, 17.935], [9.767, 1.216, 17.63], [4.769, 9.925, 21.717], [9.699, 2.994, 19.656], [7.375, 9.948, 19.154], [-0.482, 2.926, 21.713], [-0.154, 7.983, 14.325], [7.355, 4.676, 22.816], [0.632, 1.175, 21.426], [8.481, 1.243, 19.125], [-0.48, 6.427, 21.716], [4.592, 2.752, 19.615], [3.605, 4.575, 15.838], [3.363, 8.181, 21.235], [3.395, 2.925, 23.184], [1.396, 6.512, 13.624], [3.591, 5.31, 14.022], [3.821, 8.232, 11.574], [5.715, 9.934, 17.783], [1.901, 3.103, 15.917], [8.556, 7.975, 15.456], [8.051, 5.536, 15.021], [0.456, 5.0, 14.859], [7.213, 2.875, 19.174], [1.523, 8.476, 12.111], [9.356, 4.02, 12.999], [2.874, 1.337, 10.906], [9.781, 4.379, 17.007], [7.242, 6.292, 19.227], [5.875, 5.646, 13.655], [3.238, 1.242, 15.591], [0.868, 9.848, 13.776], [4.646, 10.158, 12.263]]}, "notes_on_the_results": {"known_limit": "Where our DFT code holds a lanthanide's 4f shell in the core, it uses pslibrary's PAW files with an added f projector. That projector was set by agreement with VASP, so a repeat in VASP isn't wholly independent. "}, "run_times": ["melt and quench of 2 cells with the learned potential PET-MAD, 64 runs (162 atoms): 2,286 to 7,151 s each on 4 vCPUs (AMD EPYC, Intel Xeon).", "r²SCAN relaxation in our DFT code, 127 runs (162 atoms): 120 to 1,140 s each on 16 vCPUs (AMD EPYC, Intel Xeon).", "HSE06 single point in our DFT code, 4 runs (162 atoms): 818 to 1,476 s each on 16 vCPUs (Intel Xeon)."]}